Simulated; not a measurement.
{"material": "amorphous Zr₀.₉Er₀.₁O₁.₆₇N₀.₁₉ on GaN", "family": "amorphous insulators on GaN and silicon carbide", "design": {"channel": "GaN", "host": "Zr", "guest": "Er", "share": 0.1, "nitrogen": 0.1}, "what": "one periodic stack of amorphous Zr₀.₉Er₀.₁O₁.₆₇N₀.₁₉ and GaN(0001), with two interfaces", "formula": "Er4Ga120Zr34H18N128O71", "method": "Quenched from the melt with the learned potential PET-MAD, and partly relaxed in r²SCAN (our DFT code) with the channel's inner planes held. The barriers use this stack's line-up, HSE06 edges for the channel, and dielectric-dependent PBE0 edges for the vibrating glass. The channel is two mirrored halves, whose backs are capped with hydrogen and face each other across a gap.", "check_against_measurements": {"summary": "Barriers for holes were compared with 18 photoemission values from three groups, mostly of simple oxides on GaN. A change of insulator within one group's values was 0.63 eV off, against 1.03 eV for predicting no change, but among the metal oxides alone it was hardly better than predicting no change. Barriers for electrons failed the same check (1.6 eV off, no better than no change), and oxynitrides, the interface's own dipole and the other properties are unchecked.", "properties": {"barrier for holes": {"bar": "missed, with an error in a change of 0.63 eV, where 0.5 was allowed and predicting no change gives 1.03", "least_change_taken_as_resolved": "0.65 eV"}}, "failed": {"barrier for electrons": "an error in a change of 1.63 eV, against a bar of 0.50 and 1.60 for predicting no change"}}, "known_limit": "Against 12 measured cases on GaN and SiC, ten of this method's conduction edges were within about 0.8 eV, as often high as low. MgO's was about 3 eV too low, and that of an oxide of Al and Ti 1.5 eV too high. So a change in the barrier for electrons between insulators was no better than predicting none. Where our DFT code holds a lanthanide's 4f shell in the core, it uses pslibrary's PAW files with an added f projector. That projector was set by agreement with VASP, so a repeat in VASP isn't wholly independent.", "caveats": ["The learned potential treated Er as Y. DFT has Er with its 4f shell in the core, so the edges leave out any 4f levels.", "By our own rule, a cell is partly crystallised if its cations' strongest Bragg peak is over half a perfect crystal's. Glassy ones have 0.15 to 0.4 of it, and some lie between.", "The hybrid's gaps of these glasses can miss those of real films by about 2 eV either way. Silica's is 9.9 eV against a measured 8.9 (Afanas'ev and Stesmans, 2000), and MgO's barriers on GaN are 2.3 eV for holes and 0.1 for electrons, against a measured 1.2 and 2.8 (Supardan and colleagues, 2019)."], "against_photoemission": "This very pair wasn't compared. In the check's ZrO₂ on GaN, the insulator's conduction edge over the channel's valence edge is 0.32 eV below one group's measured value, and the barrier for holes is 0.75 eV above one group's measured value. Nitrogen moves the valence edge, and this design may miss by another amount.", "quench_ps": 13.8, "partly_crystallised": false, "strongest_bragg_peak_of_the_cations": 0.497, "barriers_ev": {"electrons": 1.029, "holes": 0.414}, "r2scan_gap_at_one_k_point_ev": 1.74, "largest_force_left_ev_angstrom": 0.17, "structure_from_learned_potential": {"lattice_angstrom": [[9.567, 5.524, 0.0], [-9.567, 5.524, 0.0], [0.0, 0.0, 45.603]], "sites_fractional": [["Ga", 0.9962, 0.5024, 0.6153], ["Ga", 0.1613, 0.8341, 0.615], ["Ga", 0.9934, 0.9998, 0.6155], ["Ga", 0.1633, 0.3357, 0.6178], ["Ga", 0.3265, 0.6686, 0.6167], ["Ga", 0.326, 0.1663, 0.6153], ["Ga", 0.4958, 0.5001, 0.6164], ["Ga", 0.6581, 0.8342, 0.6142], ["Ga", 0.4957, 0.0067, 0.6158], ["Ga", 0.6683, 0.3359, 0.6123], ["Ga", 0.8284, 0.6743, 0.6136], ["Ga", 0.8275, 0.1657, 0.6168], ["N", 0.1614, 0.6667, 0.6011], ["N", 0.3261, 0.0016, 0.601], ["N", 0.1604, 0.169, 0.6025], ["N", 0.3279, 0.5004, 0.6024], ["N", 0.492, 0.8355, 0.6012], ["N", 0.4959, 0.3327, 0.6018], ["N", 0.658, 0.6671, 0.6009], ["N", 0.8289, 1.0, 0.6013], ["N", 0.6662, 0.1679, 0.6004], ["N", 0.8337, 0.5071, 0.6007], ["N", 0.9969, 0.838, 0.6009], ["N", 0.9973, 0.3349, 0.6027], ["Ga", 0.1665, 0.6665, 0.5584], ["Ga", 0.3325, 1.0, 0.5584], ["Ga", 0.1656, 0.1672, 0.5588], ["Ga", 0.3324, 0.5001, 0.5592], ["Ga", 0.4985, 0.8335, 0.5586], ["Ga", 0.4989, 0.3331, 0.5585], ["Ga", 0.6649, 0.6664, 0.5582], ["Ga", 0.833, 0.0002, 0.5584], ["Ga", 0.6669, 0.166, 0.558], ["Ga", 0.8343, 0.5012, 0.5579], ["Ga", 0.0001, 0.8342, 0.5581], ["Ga", 0.0001, 0.3335, 0.5591], ["N", 0.0, 0.5, 0.5443], ["N", 0.1667, 0.8333, 0.5443], ["N", 0.0, 0.0, 0.5443], ["N", 0.1667, 0.3333, 0.5443], ["N", 0.3333, 0.6667, 0.5443], ["N", 0.3333, 0.1667, 0.5443], ["N", 0.5, 0.5, 0.5443], ["N", 0.6667, 0.8333, 0.5443], ["N", 0.5, 0.0, 0.5443], ["N", 0.6667, 0.3333, 0.5443], ["N", 0.8333, 0.6667, 0.5443], ["N", 0.8333, 0.1667, 0.5443], ["Ga", 0.0, 0.5, 0.5014], ["Ga", 0.1667, 0.8333, 0.5014], ["Ga", 0.0, 0.0, 0.5014], ["Ga", 0.1667, 0.3333, 0.5014], ["Ga", 0.3333, 0.6667, 0.5014], ["Ga", 0.3333, 0.1667, 0.5014], ["Ga", 0.5, 0.5, 0.5014], ["Ga", 0.6667, 0.8333, 0.5014], ["Ga", 0.5, 0.0, 0.5014], ["Ga", 0.6667, 0.3333, 0.5014], ["Ga", 0.8333, 0.6667, 0.5014], ["Ga", 0.8333, 0.1667, 0.5014], ["N", 0.1667, 0.6667, 0.4873], ["N", 0.3333, 1.0, 0.4873], ["N", 0.1667, 0.1667, 0.4873], ["N", 0.3333, 0.5, 0.4873], ["N", 0.5, 0.8333, 0.4873], ["N", 0.5, 0.3333, 0.4873], ["N", 0.6667, 0.6667, 0.4873], ["N", 0.8333, 1.0, 0.4873], ["N", 0.6667, 0.1667, 0.4873], ["N", 0.8333, 0.5, 0.4873], ["N", 0.0, 0.8333, 0.4873], ["N", 1.0, 0.3333, 0.4873], ["Ga", 0.1667, 0.6667, 0.4444], ["Ga", 0.3333, 1.0, 0.4444], ["Ga", 0.1667, 0.1667, 0.4444], ["Ga", 0.3333, 0.5, 0.4444], ["Ga", 0.5, 0.8333, 0.4444], ["Ga", 0.5, 0.3333, 0.4444], ["Ga", 0.6667, 0.6667, 0.4444], ["Ga", 0.8333, 1.0, 0.4444], ["Ga", 0.6667, 0.1667, 0.4444], ["Ga", 0.8333, 0.5, 0.4444], ["Ga", 0.0, 0.8333, 0.4444], ["Ga", 1.0, 0.3333, 0.4444], ["N", 0.0, 0.5, 0.4304], ["N", 0.1667, 0.8333, 0.4304], ["N", 0.0, 0.0, 0.4304], ["N", 0.1667, 0.3333, 0.4304], ["N", 0.3333, 0.6667, 0.4304], ["N", 0.3333, 0.1667, 0.4304], ["N", 0.5, 0.5, 0.4304], ["N", 0.6667, 0.8333, 0.4304], ["N", 0.5, 0.0, 0.4304], ["N", 0.6667, 0.3333, 0.4304], ["N", 0.8333, 0.6667, 0.4304], ["N", 0.8333, 0.1667, 0.4304], ["Ga", 0.0, 0.5, 0.3874], ["Ga", 0.1667, 0.8333, 0.3874], ["Ga", 0.0, 0.0, 0.3874], ["Ga", 0.1667, 0.3333, 0.3874], ["Ga", 0.3333, 0.6667, 0.3874], ["Ga", 0.3333, 0.1667, 0.3874], ["Ga", 0.5, 0.5, 0.3874], ["Ga", 0.6667, 0.8333, 0.3874], ["Ga", 0.5, 0.0, 0.3874], ["Ga", 0.6667, 0.3333, 0.3874], ["Ga", 0.8333, 0.6667, 0.3874], ["Ga", 0.8333, 0.1667, 0.3874], ["N", 0.1667, 0.6667, 0.3734], ["N", 0.3333, 1.0, 0.3734], ["N", 0.1667, 0.1667, 0.3734], ["N", 0.3333, 0.5, 0.3734], ["N", 0.5, 0.8333, 0.3734], ["N", 0.5, 0.3333, 0.3734], ["N", 0.6667, 0.6667, 0.3734], ["N", 0.8333, 1.0, 0.3734], ["N", 0.6667, 0.1667, 0.3734], ["N", 0.8333, 0.5, 0.3734], ["N", 0.0, 0.8333, 0.3734], ["N", 1.0, 0.3333, 0.3734], ["H", 0.3333, 1.0, 0.351], ["H", 0.1667, 0.1667, 0.351], ["H", 0.3333, 0.5, 0.351], ["H", 0.5, 0.8333, 0.351], ["H", 0.6667, 0.6667, 0.351], ["H", 0.6667, 0.1667, 0.351], ["H", 0.8333, 0.5, 0.351], ["H", 0.0, 0.8333, 0.351], ["H", 1.0, 0.3333, 0.351], ["Ga", 0.0083, 0.4961, 0.9986], ["Ga", 0.1558, 0.8227, 0.9985], ["Ga", 0.0018, 0.0009, 0.0002], ["Ga", 0.1769, 0.3364, 0.002], ["Ga", 0.3381, 0.6689, 0.0016], ["Ga", 0.3334, 0.1618, 0.0005], ["Ga", 0.5095, 0.5085, 0.0006], ["Ga", 0.6738, 0.8319, 0.0009], ["Ga", 0.5041, 0.001, 0.9982], ["Ga", 0.6701, 0.3313, 0.007], ["Ga", 0.8645, 0.6758, 0.997], ["Ga", 0.8408, 0.1639, 0.9983], ["N", 0.1688, 0.6639, 0.0143], ["N", 0.3313, 0.9923, 0.0125], ["N", 0.1698, 0.1658, 0.0144], ["N", 0.3417, 0.5045, 0.0154], ["N", 0.5067, 0.8365, 0.0138], ["N", 0.5029, 0.3341, 0.0136], ["N", 0.6842, 0.6674, 0.0127], ["N", 0.8362, 0.0001, 0.0144], ["N", 0.6742, 0.1661, 0.0139], ["N", 0.8404, 0.498, 0.0125], ["N", 0.0056, 0.8421, 0.0166], ["N", 0.0044, 0.3301, 0.014], ["Ga", 0.1667, 0.6668, 0.0568], ["Ga", 0.3322, 0.9977, 0.0559], ["Ga", 0.1664, 0.1656, 0.0571], ["Ga", 0.334, 0.5007, 0.0576], ["Ga", 0.5008, 0.8339, 0.0567], ["Ga", 0.4989, 0.3336, 0.0576], ["Ga", 0.6702, 0.6674, 0.0561], ["Ga", 0.8342, 0.0001, 0.0569], ["Ga", 0.6677, 0.1643, 0.0573], ["Ga", 0.8364, 0.5025, 0.057], ["Ga", 0.0007, 0.8348, 0.0577], ["Ga", 0.9999, 0.3326, 0.0567], ["N", 0.0, 0.5, 0.071], ["N", 0.1667, 0.8333, 0.071], ["N", 0.0, 0.0, 0.071], ["N", 0.1667, 0.3333, 0.071], ["N", 0.3333, 0.6667, 0.071], ["N", 0.3333, 0.1667, 0.071], ["N", 0.5, 0.5, 0.071], ["N", 0.6667, 0.8333, 0.071], ["N", 0.5, 0.0, 0.071], ["N", 0.6667, 0.3333, 0.071], ["N", 0.8333, 0.6667, 0.071], ["N", 0.8333, 0.1667, 0.071], ["Ga", 0.0, 0.5, 0.1139], ["Ga", 0.1667, 0.8333, 0.1139], ["Ga", 0.0, 0.0, 0.1139], ["Ga", 0.1667, 0.3333, 0.1139], ["Ga", 0.3333, 0.6667, 0.1139], ["Ga", 0.3333, 0.1667, 0.1139], ["Ga", 0.5, 0.5, 0.1139], ["Ga", 0.6667, 0.8333, 0.1139], ["Ga", 0.5, 0.0, 0.1139], ["Ga", 0.6667, 0.3333, 0.1139], ["Ga", 0.8333, 0.6667, 0.1139], ["Ga", 0.8333, 0.1667, 0.1139], ["N", 0.1667, 0.6667, 0.1279], ["N", 0.3333, 1.0, 0.1279], ["N", 0.1667, 0.1667, 0.1279], ["N", 0.3333, 0.5, 0.1279], ["N", 0.5, 0.8333, 0.1279], ["N", 0.5, 0.3333, 0.1279], ["N", 0.6667, 0.6667, 0.1279], ["N", 0.8333, 1.0, 0.1279], ["N", 0.6667, 0.1667, 0.1279], ["N", 0.8333, 0.5, 0.1279], ["N", 0.0, 0.8333, 0.1279], ["N", 1.0, 0.3333, 0.1279], ["Ga", 0.1667, 0.6667, 0.1709], ["Ga", 0.3333, 1.0, 0.1709], ["Ga", 0.1667, 0.1667, 0.1709], ["Ga", 0.3333, 0.5, 0.1709], ["Ga", 0.5, 0.8333, 0.1709], ["Ga", 0.5, 0.3333, 0.1709], ["Ga", 0.6667, 0.6667, 0.1709], ["Ga", 0.8333, 1.0, 0.1709], ["Ga", 0.6667, 0.1667, 0.1709], ["Ga", 0.8333, 0.5, 0.1709], ["Ga", 0.0, 0.8333, 0.1709], ["Ga", 1.0, 0.3333, 0.1709], ["N", 0.0, 0.5, 0.1849], ["N", 0.1667, 0.8333, 0.1849], ["N", 0.0, 0.0, 0.1849], ["N", 0.1667, 0.3333, 0.1849], ["N", 0.3333, 0.6667, 0.1849], ["N", 0.3333, 0.1667, 0.1849], ["N", 0.5, 0.5, 0.1849], ["N", 0.6667, 0.8333, 0.1849], ["N", 0.5, 0.0, 0.1849], ["N", 0.6667, 0.3333, 0.1849], ["N", 0.8333, 0.6667, 0.1849], ["N", 0.8333, 0.1667, 0.1849], ["Ga", 0.0, 0.5, 0.2278], ["Ga", 0.1667, 0.8333, 0.2278], ["Ga", 0.0, 0.0, 0.2278], ["Ga", 0.1667, 0.3333, 0.2278], ["Ga", 0.3333, 0.6667, 0.2278], ["Ga", 0.3333, 0.1667, 0.2278], ["Ga", 0.5, 0.5, 0.2278], ["Ga", 0.6667, 0.8333, 0.2278], ["Ga", 0.5, 0.0, 0.2278], ["Ga", 0.6667, 0.3333, 0.2278], ["Ga", 0.8333, 0.6667, 0.2278], ["Ga", 0.8333, 0.1667, 0.2278], ["N", 0.1667, 0.6667, 0.2418], ["N", 0.3333, 1.0, 0.2418], ["N", 0.1667, 0.1667, 0.2418], ["N", 0.3333, 0.5, 0.2418], ["N", 0.5, 0.8333, 0.2418], ["N", 0.5, 0.3333, 0.2418], ["N", 0.6667, 0.6667, 0.2418], ["N", 0.8333, 1.0, 0.2418], ["N", 0.6667, 0.1667, 0.2418], ["N", 0.8333, 0.5, 0.2418], ["N", 0.0, 0.8333, 0.2418], ["N", 1.0, 0.3333, 0.2418], ["H", 0.3333, 1.0, 0.2642], ["H", 0.1667, 0.1667, 0.2642], ["H", 0.3333, 0.5, 0.2642], ["H", 0.5, 0.8333, 0.2642], ["H", 0.6667, 0.6667, 0.2642], ["H", 0.6667, 0.1667, 0.2642], ["H", 0.8333, 0.5, 0.2642], ["H", 0.0, 0.8333, 0.2642], ["H", 1.0, 0.3333, 0.2642], ["O", 0.1231, 0.2611, 0.7636], ["Zr", 0.2148, 0.4667, 0.7499], ["Zr", 0.2481, 0.1738, 0.8696], ["Zr", 0.4349, 0.8996, 0.7979], ["Zr", 0.1442, 0.1273, 0.6839], ["O", 0.2331, 0.7626, 0.805], ["O", 0.6255, 0.3762, 0.8286], ["O", 0.0781, 0.7263, 0.9031], ["O", 0.429, 0.5918, 0.8426], ["O", 0.3803, 0.6407, 0.7631], ["O", 0.1608, 0.3338, 0.6614], ["Zr", 0.8906, 0.4889, 0.7433], ["O", 0.4339, 0.16, 0.8567], ["O", 0.758, 0.0653, 0.8531], ["Zr", 0.0953, 0.5536, 0.8133], ["Er", 0.7736, 0.9087, 0.8229], ["Zr", 0.4716, 0.5924, 0.8001], ["O", 0.3332, 0.037, 0.7836], ["O", 0.3492, 0.4067, 0.7224], ["Zr", 0.2959, 0.4912, 0.8744], ["O", 0.048, 0.4949, 0.7672], ["O", 0.9109, 0.8518, 0.9058], ["O", 0.9185, 0.1378, 0.9035], ["O", 0.3429, 0.177, 0.9603], ["N", 0.2215, 0.143, 0.8235], ["Zr", 0.4791, 0.866, 0.6771], ["O", 0.1551, 0.4986, 0.7089], ["O", 0.3336, 0.6817, 0.961], ["O", 0.9711, 0.3522, 0.8286], ["O", 0.8627, 0.6359, 0.7641], ["O", 0.6372, 0.854, 0.9071], ["Zr", 0.4321, 0.2103, 0.8108], ["O", 0.1314, 0.8215, 0.7577], ["Zr", 0.8054, 0.5335, 0.6759], ["O", 0.5515, 0.0981, 0.8143], ["N", 0.4905, 0.0295, 0.6562], ["O", 0.6796, 0.661, 0.8139], ["O", 0.2116, 0.2966, 0.9083], ["O", 0.8321, 0.893, 0.7221], ["O", 0.6015, 0.613, 0.7565], ["Zr", 0.0736, 0.8881, 0.9336], ["O", 0.4975, 0.5277, 0.9607], ["Zr", 0.3588, 0.5264, 0.6823], ["Zr", 0.6012, 0.3776, 0.8736], ["Zr", 0.3007, 0.97, 0.7373], ["N", 0.692, 0.352, 0.7647], ["O", 0.1908, 0.5944, 0.8539], ["O", 0.9862, 0.979, 0.9588], ["Zr", 0.9696, 0.8119, 0.7343], ["O", 0.4457, 0.8686, 0.8442], ["N", 0.0158, 0.7221, 0.9662], ["O", 0.7613, 0.568, 0.8764], ["Zr", 0.4931, 0.7035, 0.9327], ["O", 0.9325, 0.0975, 0.8016], ["O", 0.647, 0.9883, 0.7059], ["Zr", 0.8156, 0.9595, 0.9282], ["N", 0.8441, 0.1649, 0.6581], ["N", 0.9614, 0.639, 0.7089], ["O", 0.6898, 0.3547, 0.6526], ["O", 0.9309, 0.8687, 0.8407], ["Zr", 0.9473, 0.0767, 0.7536], ["Zr", 0.5765, 0.0718, 0.8582], ["Er", 0.5071, 0.2152, 0.6767], ["Zr", 0.2782, 0.7923, 0.8711], ["N", 0.1479, 0.0083, 0.7174], ["O", 0.4897, 0.9579, 0.7549], ["O", 0.2025, 0.3373, 0.962], ["O", 0.9867, 0.0006, 0.6581], ["O", 0.4815, 0.1634, 0.724], ["O", 0.4431, 0.5367, 0.9082], ["O", 0.9595, 0.9163, 0.7728], ["Zr", 0.1489, 0.6842, 0.6825], ["O", 0.5734, 0.8205, 0.796], ["O", 0.2309, 0.4668, 0.8012], ["O", 0.4485, 0.3853, 0.7874], ["O", 0.6497, 0.8545, 0.655], ["O", 0.5051, 0.2887, 0.9147], ["O", 0.8694, 0.1498, 0.9584], ["Zr", 0.9415, 0.7445, 0.8701], ["O", 0.3083, 0.6743, 0.9054], ["O", 0.9927, 0.1648, 0.7073], ["O", 0.7221, 0.27, 0.8762], ["O", 0.1527, 0.8537, 0.8532], ["Zr", 0.4163, 0.0727, 0.9299], ["O", 0.9408, 0.6136, 0.8224], ["Zr", 0.976, 0.3213, 0.6826], ["O", 0.6504, 0.4488, 0.7065], ["Zr", 0.9109, 0.2675, 0.8685], ["O", 0.3076, 0.1701, 0.6573], ["O", 0.0391, 0.4154, 0.9003], ["O", 0.4873, 0.6987, 0.7044], ["Zr", 0.1526, 0.6557, 0.9372], ["O", 0.0353, 0.4683, 0.9586], ["Zr", 0.3753, 0.3531, 0.9358], ["Zr", 0.6591, 0.1671, 0.7428], ["O", 0.8289, 0.3109, 0.7159], ["O", 0.4431, 0.9763, 0.8942], ["O", 0.5339, 0.0574, 0.96], ["Zr", 0.8052, 0.9876, 0.6814], ["O", 0.3123, 0.8389, 0.7066], ["O", 0.7676, 0.0729, 0.7576], ["O", 0.8105, 0.6805, 0.6537], ["O", 0.2223, 0.0471, 0.9065], ["Er", 0.1105, 0.8949, 0.8052], ["Zr", 0.1174, 0.2533, 0.8117], ["Zr", 0.0408, 0.2972, 0.9336], ["O", 0.2575, 0.8795, 0.9449], ["Er", 0.5952, 0.8171, 0.7428], ["O", 0.9822, 0.4965, 0.6587], ["Zr", 0.5324, 0.427, 0.7424], ["Zr", 0.7523, 0.5386, 0.802], ["N", 0.3136, 0.6679, 0.6587], ["O", 0.1349, 0.8049, 0.6545], ["O", 0.406, 0.3683, 0.8667], ["O", 0.6696, 0.8293, 0.9606], ["O", 0.1332, 0.287, 0.8571], ["O", 0.4766, 0.4878, 0.6565]]}, "structure_after_r2scan": {"lattice_angstrom": [[9.567, 5.524, 0.0], [-9.567, 5.524, 0.0], [0.0, 0.0, 45.603]], "sites_fractional": [["Ga", 0.9946, 0.4992, 0.6153], ["Ga", 0.1604, 0.8313, 0.6149], ["Ga", 0.9929, 0.9975, 0.6155], ["Ga", 0.1623, 0.3332, 0.6177], ["Ga", 0.3253, 0.6653, 0.6166], ["Ga", 0.3256, 0.1646, 0.6154], ["Ga", 0.4946, 0.4982, 0.6159], ["Ga", 0.6577, 0.8321, 0.6142], ["Ga", 0.4948, 0.0042, 0.6159], ["Ga", 0.6658, 0.3326, 0.6122], ["Ga", 0.8273, 0.671, 0.6136], ["Ga", 0.8266, 0.163, 0.6169], ["N", 0.16, 0.6639, 0.6009], ["N", 0.3251, 0.9997, 0.601], ["N", 0.1598, 0.1667, 0.6025], ["N", 0.3266, 0.4978, 0.602], ["N", 0.4915, 0.8332, 0.6012], ["N", 0.4946, 0.3308, 0.6015], ["N", 0.6579, 0.6655, 0.6007], ["N", 0.8283, 0.9977, 0.6012], ["N", 0.6654, 0.1658, 0.6003], ["N", 0.832, 0.5039, 0.6007], ["N", 0.9957, 0.8353, 0.6008], ["N", 0.9964, 0.3326, 0.6025], ["Ga", 0.1663, 0.6662, 0.5585], ["Ga", 0.3326, 0.0, 0.5585], ["Ga", 0.1657, 0.1671, 0.5589], ["Ga", 0.332, 0.4998, 0.5591], ["Ga", 0.4984, 0.8333, 0.5587], ["Ga", 0.4988, 0.3331, 0.5585], ["Ga", 0.665, 0.6665, 0.5582], ["Ga", 0.8329, 1.0, 0.5586], ["Ga", 0.6668, 0.1657, 0.5581], ["Ga", 0.8342, 0.501, 0.558], ["Ga", 0.0, 0.8341, 0.5582], ["Ga", 0.9999, 0.3332, 0.5592], ["N", 0.0, 0.5, 0.5443], ["N", 0.1667, 0.8333, 0.5443], ["N", 0.0, 0.0, 0.5443], ["N", 0.1667, 0.3333, 0.5443], ["N", 0.3333, 0.6667, 0.5443], ["N", 0.3333, 0.1667, 0.5443], ["N", 0.5, 0.5, 0.5443], ["N", 0.6667, 0.8333, 0.5443], ["N", 0.5, 0.0, 0.5443], ["N", 0.6667, 0.3333, 0.5443], ["N", 0.8333, 0.6667, 0.5443], ["N", 0.8333, 0.1667, 0.5443], ["Ga", 0.0, 0.5, 0.5014], ["Ga", 0.1667, 0.8333, 0.5014], ["Ga", 0.0, 0.0, 0.5014], ["Ga", 0.1667, 0.3333, 0.5014], ["Ga", 0.3333, 0.6667, 0.5014], ["Ga", 0.3333, 0.1667, 0.5014], ["Ga", 0.5, 0.5, 0.5014], ["Ga", 0.6667, 0.8333, 0.5014], ["Ga", 0.5, 0.0, 0.5014], ["Ga", 0.6667, 0.3333, 0.5014], ["Ga", 0.8333, 0.6667, 0.5014], ["Ga", 0.8333, 0.1667, 0.5014], ["N", 0.1667, 0.6667, 0.4873], ["N", 0.3333, 1.0, 0.4873], ["N", 0.1667, 0.1667, 0.4873], ["N", 0.3333, 0.5, 0.4873], ["N", 0.5, 0.8333, 0.4873], ["N", 0.5, 0.3333, 0.4873], ["N", 0.6667, 0.6667, 0.4873], ["N", 0.8333, 1.0, 0.4873], ["N", 0.6667, 0.1667, 0.4873], ["N", 0.8333, 0.5, 0.4873], ["N", 0.0, 0.8333, 0.4873], ["N", 1.0, 0.3333, 0.4873], ["Ga", 0.1667, 0.6667, 0.4444], ["Ga", 0.3333, 1.0, 0.4444], ["Ga", 0.1667, 0.1667, 0.4444], ["Ga", 0.3333, 0.5, 0.4444], ["Ga", 0.5, 0.8333, 0.4444], ["Ga", 0.5, 0.3333, 0.4444], ["Ga", 0.6667, 0.6667, 0.4444], ["Ga", 0.8333, 1.0, 0.4444], ["Ga", 0.6667, 0.1667, 0.4444], ["Ga", 0.8333, 0.5, 0.4444], ["Ga", 0.0, 0.8333, 0.4444], ["Ga", 1.0, 0.3333, 0.4444], ["N", 0.0, 0.5, 0.4304], ["N", 0.1667, 0.8333, 0.4304], ["N", 0.0, 0.0, 0.4304], ["N", 0.1667, 0.3333, 0.4304], ["N", 0.3333, 0.6667, 0.4304], ["N", 0.3333, 0.1667, 0.4304], ["N", 0.5, 0.5, 0.4304], ["N", 0.6667, 0.8333, 0.4304], ["N", 0.5, 0.0, 0.4304], ["N", 0.6667, 0.3333, 0.4304], ["N", 0.8333, 0.6667, 0.4304], ["N", 0.8333, 0.1667, 0.4304], ["Ga", 0.0, 0.5, 0.3874], ["Ga", 0.1667, 0.8333, 0.3874], ["Ga", 0.0, 0.0, 0.3874], ["Ga", 0.1667, 0.3333, 0.3874], ["Ga", 0.3333, 0.6667, 0.3874], ["Ga", 0.3333, 0.1667, 0.3874], ["Ga", 0.5, 0.5, 0.3874], ["Ga", 0.6667, 0.8333, 0.3874], ["Ga", 0.5, 0.0, 0.3874], ["Ga", 0.6667, 0.3333, 0.3874], ["Ga", 0.8333, 0.6667, 0.3874], ["Ga", 0.8333, 0.1667, 0.3874], ["N", 0.1667, 0.6667, 0.3734], ["N", 0.3333, 1.0, 0.3734], ["N", 0.1667, 0.1667, 0.3734], ["N", 0.3333, 0.5, 0.3734], ["N", 0.5, 0.8333, 0.3734], ["N", 0.5, 0.3333, 0.3734], ["N", 0.6667, 0.6667, 0.3734], ["N", 0.8333, 1.0, 0.3734], ["N", 0.6667, 0.1667, 0.3734], ["N", 0.8333, 0.5, 0.3734], ["N", 0.0, 0.8333, 0.3734], ["N", 1.0, 0.3333, 0.3734], ["H", 0.3333, 1.0, 0.351], ["H", 0.1667, 0.1667, 0.351], ["H", 0.3333, 0.5, 0.351], ["H", 0.5, 0.8333, 0.351], ["H", 0.6667, 0.6667, 0.351], ["H", 0.6667, 0.1667, 0.351], ["H", 0.8333, 0.5, 0.351], ["H", 0.0, 0.8333, 0.351], ["H", 1.0, 0.3333, 0.351], ["Ga", 0.0084, 0.4958, 0.9982], ["Ga", 0.1565, 0.8243, 0.9984], ["Ga", 0.0018, 0.0013, 0.0001], ["Ga", 0.1772, 0.3369, 0.0013], ["Ga", 0.339, 0.67, 0.0017], ["Ga", 0.3337, 0.1625, 1.0], ["Ga", 0.5095, 0.5086, 0.0002], ["Ga", 0.6734, 0.8321, 0.0007], ["Ga", 0.5045, 0.002, 0.9979], ["Ga", 0.6701, 0.3319, 0.0066], ["Ga", 0.8644, 0.6762, 0.9967], ["Ga", 0.8409, 0.1643, 0.9979], ["N", 0.1689, 0.6645, 0.0141], ["N", 0.3324, 0.9938, 0.0125], ["N", 0.1703, 0.1665, 0.0142], ["N", 0.3419, 0.5049, 0.0152], ["N", 0.5072, 0.8377, 0.0138], ["N", 0.5029, 0.3344, 0.0135], ["N", 0.6837, 0.6678, 0.0127], ["N", 0.8362, 0.0005, 0.0143], ["N", 0.6746, 0.1668, 0.0137], ["N", 0.841, 0.4985, 0.0125], ["N", 0.0056, 0.8426, 0.0165], ["N", 0.005, 0.3304, 0.0137], ["Ga", 0.1668, 0.6668, 0.0567], ["Ga", 0.3323, 0.9979, 0.0558], ["Ga", 0.1662, 0.1658, 0.0568], ["Ga", 0.334, 0.5007, 0.0574], ["Ga", 0.5011, 0.8343, 0.0566], ["Ga", 0.4986, 0.3336, 0.0573], ["Ga", 0.6702, 0.6674, 0.056], ["Ga", 0.8342, 0.0003, 0.0567], ["Ga", 0.6679, 0.1644, 0.0571], ["Ga", 0.8365, 0.5025, 0.0568], ["Ga", 0.0006, 0.8348, 0.0577], ["Ga", 0.0002, 0.3327, 0.0564], ["N", 0.0, 0.5, 0.071], ["N", 0.1667, 0.8333, 0.071], ["N", 0.0, 0.0, 0.071], ["N", 0.1667, 0.3333, 0.071], ["N", 0.3333, 0.6667, 0.071], ["N", 0.3333, 0.1667, 0.071], ["N", 0.5, 0.5, 0.071], ["N", 0.6667, 0.8333, 0.071], ["N", 0.5, 0.0, 0.071], ["N", 0.6667, 0.3333, 0.071], ["N", 0.8333, 0.6667, 0.071], ["N", 0.8333, 0.1667, 0.071], ["Ga", 0.0, 0.5, 0.1139], ["Ga", 0.1667, 0.8333, 0.1139], ["Ga", 0.0, 0.0, 0.1139], ["Ga", 0.1667, 0.3333, 0.1139], ["Ga", 0.3333, 0.6667, 0.1139], ["Ga", 0.3333, 0.1667, 0.1139], ["Ga", 0.5, 0.5, 0.1139], ["Ga", 0.6667, 0.8333, 0.1139], ["Ga", 0.5, 0.0, 0.1139], ["Ga", 0.6667, 0.3333, 0.1139], ["Ga", 0.8333, 0.6667, 0.1139], ["Ga", 0.8333, 0.1667, 0.1139], ["N", 0.1667, 0.6667, 0.1279], ["N", 0.3333, 1.0, 0.1279], ["N", 0.1667, 0.1667, 0.1279], ["N", 0.3333, 0.5, 0.1279], ["N", 0.5, 0.8333, 0.1279], ["N", 0.5, 0.3333, 0.1279], ["N", 0.6667, 0.6667, 0.1279], ["N", 0.8333, 1.0, 0.1279], ["N", 0.6667, 0.1667, 0.1279], ["N", 0.8333, 0.5, 0.1279], ["N", 0.0, 0.8333, 0.1279], ["N", 1.0, 0.3333, 0.1279], ["Ga", 0.1667, 0.6667, 0.1709], ["Ga", 0.3333, 1.0, 0.1709], ["Ga", 0.1667, 0.1667, 0.1709], ["Ga", 0.3333, 0.5, 0.1709], ["Ga", 0.5, 0.8333, 0.1709], ["Ga", 0.5, 0.3333, 0.1709], ["Ga", 0.6667, 0.6667, 0.1709], ["Ga", 0.8333, 1.0, 0.1709], ["Ga", 0.6667, 0.1667, 0.1709], ["Ga", 0.8333, 0.5, 0.1709], ["Ga", 0.0, 0.8333, 0.1709], ["Ga", 1.0, 0.3333, 0.1709], ["N", 0.0, 0.5, 0.1849], ["N", 0.1667, 0.8333, 0.1849], ["N", 0.0, 0.0, 0.1849], ["N", 0.1667, 0.3333, 0.1849], ["N", 0.3333, 0.6667, 0.1849], ["N", 0.3333, 0.1667, 0.1849], ["N", 0.5, 0.5, 0.1849], ["N", 0.6667, 0.8333, 0.1849], ["N", 0.5, 0.0, 0.1849], ["N", 0.6667, 0.3333, 0.1849], ["N", 0.8333, 0.6667, 0.1849], ["N", 0.8333, 0.1667, 0.1849], ["Ga", 0.0, 0.5, 0.2278], ["Ga", 0.1667, 0.8333, 0.2278], ["Ga", 0.0, 0.0, 0.2278], ["Ga", 0.1667, 0.3333, 0.2278], ["Ga", 0.3333, 0.6667, 0.2278], ["Ga", 0.3333, 0.1667, 0.2278], ["Ga", 0.5, 0.5, 0.2278], ["Ga", 0.6667, 0.8333, 0.2278], ["Ga", 0.5, 0.0, 0.2278], ["Ga", 0.6667, 0.3333, 0.2278], ["Ga", 0.8333, 0.6667, 0.2278], ["Ga", 0.8333, 0.1667, 0.2278], ["N", 0.1667, 0.6667, 0.2418], ["N", 0.3333, 1.0, 0.2418], ["N", 0.1667, 0.1667, 0.2418], ["N", 0.3333, 0.5, 0.2418], ["N", 0.5, 0.8333, 0.2418], ["N", 0.5, 0.3333, 0.2418], ["N", 0.6667, 0.6667, 0.2418], ["N", 0.8333, 1.0, 0.2418], ["N", 0.6667, 0.1667, 0.2418], ["N", 0.8333, 0.5, 0.2418], ["N", 0.0, 0.8333, 0.2418], ["N", 1.0, 0.3333, 0.2418], ["H", 0.3333, 1.0, 0.2642], ["H", 0.1667, 0.1667, 0.2642], ["H", 0.3333, 0.5, 0.2642], ["H", 0.5, 0.8333, 0.2642], ["H", 0.6667, 0.6667, 0.2642], ["H", 0.6667, 0.1667, 0.2642], ["H", 0.8333, 0.5, 0.2642], ["H", 0.0, 0.8333, 0.2642], ["H", 1.0, 0.3333, 0.2642], ["O", 0.1183, 0.2513, 0.7632], ["Zr", 0.2121, 0.4583, 0.7497], ["Zr", 0.2482, 0.1699, 0.8688], ["Zr", 0.4319, 0.8901, 0.7973], ["Zr", 0.1444, 0.1238, 0.684], ["O", 0.2298, 0.7534, 0.8036], ["O", 0.6203, 0.3697, 0.8279], ["O", 0.0812, 0.7284, 0.9037], ["O", 0.4269, 0.5852, 0.8414], ["O", 0.3787, 0.6335, 0.7622], ["O", 0.1587, 0.33, 0.6607], ["Zr", 0.8901, 0.4826, 0.7429], ["O", 0.4328, 0.1531, 0.8561], ["O", 0.7526, 0.053, 0.852], ["Zr", 0.0934, 0.5454, 0.8127], ["Er", 0.7703, 0.8999, 0.8221], ["Zr", 0.4712, 0.5844, 0.7988], ["O", 0.3283, 0.0264, 0.7832], ["O", 0.3429, 0.3952, 0.7215], ["Zr", 0.2972, 0.4865, 0.8734], ["O", 0.0467, 0.4873, 0.7667], ["O", 0.9093, 0.8498, 0.9063], ["O", 0.9177, 0.1316, 0.9032], ["O", 0.3419, 0.1755, 0.9598], ["N", 0.2169, 0.1318, 0.8229], ["Zr", 0.4765, 0.8591, 0.6772], ["O", 0.1527, 0.4923, 0.7085], ["O", 0.3366, 0.6848, 0.9613], ["O", 0.9718, 0.3408, 0.8278], ["O", 0.8569, 0.6282, 0.7623], ["O", 0.6357, 0.8522, 0.907], ["Zr", 0.4287, 0.2011, 0.8104], ["O", 0.1275, 0.8129, 0.7569], ["Zr", 0.798, 0.5237, 0.676], ["O", 0.5493, 0.0897, 0.8135], ["N", 0.4888, 0.0231, 0.6562], ["O", 0.678, 0.6535, 0.812], ["O", 0.2115, 0.2964, 0.9078], ["O", 0.8282, 0.8856, 0.7222], ["O", 0.5949, 0.603, 0.7549], ["Zr", 0.0745, 0.8905, 0.9337], ["O", 0.4974, 0.5251, 0.9602], ["Zr", 0.3555, 0.5202, 0.6822], ["Zr", 0.6029, 0.3718, 0.8726], ["Zr", 0.2975, 0.9613, 0.7372], ["N", 0.6911, 0.348, 0.7648], ["O", 0.1896, 0.5878, 0.8535], ["O", 0.9869, 0.9798, 0.9589], ["Zr", 0.966, 0.8041, 0.7338], ["O", 0.4382, 0.8597, 0.8438], ["N", 0.0154, 0.7228, 0.9663], ["O", 0.7649, 0.5618, 0.8756], ["Zr", 0.4917, 0.7004, 0.9323], ["O", 0.9285, 0.0862, 0.8015], ["O", 0.6443, 0.978, 0.7057], ["Zr", 0.8135, 0.9574, 0.9284], ["N", 0.8435, 0.1603, 0.6579], ["N", 0.9573, 0.6299, 0.708], ["O", 0.6809, 0.3454, 0.6524], ["O", 0.925, 0.8584, 0.8399], ["Zr", 0.943, 0.0671, 0.7538], ["Zr", 0.5713, 0.0613, 0.8576], ["Er", 0.5029, 0.2044, 0.677], ["Zr", 0.2723, 0.7838, 0.8712], ["N", 0.1457, 0.9985, 0.7161], ["O", 0.4857, 0.9474, 0.7542], ["O", 0.2022, 0.3377, 0.9614], ["O", 0.9878, 0.9982, 0.6577], ["O", 0.4787, 0.1572, 0.7239], ["O", 0.4444, 0.5355, 0.9075], ["O", 0.9606, 0.9088, 0.7725], ["Zr", 0.1452, 0.6789, 0.6823], ["O", 0.5735, 0.8144, 0.795], ["O", 0.2294, 0.4584, 0.7999], ["O", 0.4437, 0.3747, 0.7864], ["O", 0.6495, 0.8503, 0.6547], ["O", 0.5044, 0.285, 0.9142], ["O", 0.8685, 0.1503, 0.9579], ["Zr", 0.94, 0.7442, 0.8707], ["O", 0.3041, 0.6686, 0.9057], ["O", 0.99, 0.1579, 0.7069], ["O", 0.719, 0.2601, 0.8746], ["O", 0.1448, 0.8398, 0.8521], ["Zr", 0.4178, 0.0721, 0.9293], ["O", 0.9392, 0.6015, 0.8191], ["Zr", 0.9733, 0.3155, 0.6829], ["O", 0.6398, 0.4376, 0.7053], ["Zr", 0.9056, 0.2557, 0.8676], ["O", 0.3102, 0.1689, 0.6572], ["O", 0.0281, 0.4041, 0.899], ["O", 0.4842, 0.6925, 0.7042], ["Zr", 0.1562, 0.6608, 0.9382], ["O", 0.037, 0.4708, 0.9581], ["Zr", 0.3745, 0.3517, 0.9352], ["Zr", 0.6556, 0.1608, 0.7436], ["O", 0.8224, 0.3039, 0.7155], ["O", 0.4383, 0.9698, 0.894], ["O", 0.5351, 0.0568, 0.9596], ["Zr", 0.8036, 0.982, 0.6816], ["O", 0.3093, 0.8323, 0.7059], ["O", 0.7645, 0.0664, 0.7571], ["O", 0.8091, 0.6728, 0.6535], ["O", 0.2222, 0.0436, 0.9061], ["Er", 0.1082, 0.8856, 0.8045], ["Zr", 0.1141, 0.2449, 0.8111], ["Zr", 0.0395, 0.296, 0.9326], ["O", 0.2565, 0.8821, 0.9463], ["Er", 0.5916, 0.809, 0.7424], ["O", 0.9784, 0.4894, 0.6582], ["Zr", 0.5261, 0.4156, 0.7416], ["Zr", 0.7494, 0.5282, 0.8003], ["N", 0.3115, 0.6627, 0.6583], ["O", 0.134, 0.8004, 0.6541], ["O", 0.4071, 0.3632, 0.8663], ["O", 0.6679, 0.8261, 0.9605], ["O", 0.1357, 0.2816, 0.8564], ["O", 0.4738, 0.4879, 0.6557]]}, "definitions": "The barrier for holes is the channel's valence edge less the insulator's, and that for electrons is the insulator's conduction edge less the channel's. By our own rule, the glass's valence edge passes over one filled level for every 20 anions, which in oxides usually puts it 0.2 to 0.7 eV under the highest, and with nitrogen can put it further. Its conduction edge passes over up to as many empty levels that are spread over fewer than ten atoms.", "run_times": ["r²SCAN and HSE06 on the channel's crystal in our DFT code (4 atoms): 11 s on 16 vCPUs (Intel Xeon).", "melt, quench and vibrations of the glass with PET-MAD, 6 runs (100 atoms): 1,784 to 2,529 s each on 4 vCPUs (AMD EPYC).", "r²SCAN relaxation of the glass in our DFT code, 6 runs (100 atoms): 247 to 504 s each on 16 vCPUs (AMD EPYC, Intel Xeon).", "levels of the glass in our DFT code, once with HSE06 and twice with dielectric-dependent PBE0, 6 runs (100 atoms): 262 to 524 s each on 16 vCPUs (AMD EPYC, Intel Xeon).", "melt and quench of the insulator on the channel with PET-MAD, 10 runs (285 atoms): 792 to 3,002 s each on 16 vCPUs (AMD EPYC, Intel Xeon).", "r²SCAN relaxation of the stack in our DFT code, 10 runs (375 atoms): 328 to 836 s each on 16 vCPUs (AMD EPYC, Intel Xeon)."]}